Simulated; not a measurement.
{"formula": "CoNb2O6", "space_group": "Pbcn", "property": "shifts of the vibrations at Γ with pressure", "method": {"name": "harmonic modes at Γ, from force constants by displacements in r²SCAN+U, in cells with 2% less and more volume, with the shape and atoms relaxed, in the same magnetic order", "program": "The DFT code, with our own scripts for the modes and their slopes", "known_error": "We haven't tested a magnet's slopes against measurement, but in 14 insulators without moments, half of 62 measured slopes, all under 10 cm⁻¹ per GPa, were met within 0.4."}, "notes": ["A Grüneisen parameter is −d ln ν/d ln V, and a slope is that times the frequency over the bulk modulus, both at zero pressure and 0 K.", "In our tests, two codes' Grüneisen parameters differed by up to 0.15 for lines above 170 cm⁻¹, and mostly by up to 0.4 for those from 90 to 150, and none under 90 was compared. For a line near 90 cm⁻¹ that pressure softens fast, they were −5.9 and −4.4.", "Polar modes are taken at their transverse frequencies.", "The remaining notes are on the crystal's structure and ground state.", "In our tests on oxides, the gap in r²SCAN with a U missed measured ones by 0.5 eV on average, and was about as often too wide as too narrow.", "r²SCAN+U can choose the wrong magnetic order, or give one to a crystal that really has none."], "caution": "The crystal's structure or ground state is in some doubt; see the notes after the results.", "values": {"highest_mode_slope_cm-1_per_GPa": 3.3, "highest_mode_gruneisen_parameter": 0.61, "least_gruneisen_parameter_of_modes_from_50_cm-1": -1.44, "modes": [{"frequency_cm-1": 73, "symmetry": "B3g", "allowed_in": "Raman", "gruneisen_parameter": 2.7, "slope_cm-1_per_GPa": 1.2, "kinetic_energy_and_motion": "Nb 76%, O 24%"}, {"frequency_cm-1": 79, "symmetry": "Ag", "allowed_in": "Raman", "gruneisen_parameter": 1.2, "slope_cm-1_per_GPa": 0.6, "kinetic_energy_and_motion": "Nb 75%, O 25%"}, {"frequency_cm-1": 84, "symmetry": "Au", "allowed_in": "neither Raman nor infrared", "gruneisen_parameter": 2.7, "slope_cm-1_per_GPa": 1.4, "kinetic_energy_and_motion": "Nb 44%, Co 34%, O 22%"}, {"frequency_cm-1": 104, "symmetry": "B3u", "allowed_in": "infrared", "gruneisen_parameter": 0.1, "slope_cm-1_per_GPa": 0.1, "kinetic_energy_and_motion": "Co 43%, Nb 33%, O 25%"}, {"frequency_cm-1": 126, "symmetry": "B2u", "allowed_in": "infrared", "gruneisen_parameter": 2.0, "slope_cm-1_per_GPa": 1.6, "kinetic_energy_and_motion": "Nb 79%, Co 17%"}, {"frequency_cm-1": 127, "symmetry": "B2g", "allowed_in": "Raman", "gruneisen_parameter": 1.6, "slope_cm-1_per_GPa": 1.3, "kinetic_energy_and_motion": "Nb 72%, O 27%"}, {"frequency_cm-1": 138, "symmetry": "B1g", "allowed_in": "Raman", "gruneisen_parameter": 2.5, "slope_cm-1_per_GPa": 2.2, "kinetic_energy_and_motion": "Nb 65%, O 25%"}, {"frequency_cm-1": 140, "symmetry": "B3g", "allowed_in": "Raman", "gruneisen_parameter": 1.8, "slope_cm-1_per_GPa": 1.5, "kinetic_energy_and_motion": "Nb 61%, Co 27%"}, {"frequency_cm-1": 144, "symmetry": "B2g", "allowed_in": "Raman", "gruneisen_parameter": 0.5, "slope_cm-1_per_GPa": 0.4, "kinetic_energy_and_motion": "Nb 52%, Co 30%, O 17%"}, {"frequency_cm-1": 149, "symmetry": "Ag", "allowed_in": "Raman", "gruneisen_parameter": 0.6, "slope_cm-1_per_GPa": 0.5, "kinetic_energy_and_motion": "Co 46%, Nb 40%"}, {"frequency_cm-1": 150, "symmetry": "B1u", "allowed_in": "infrared", "gruneisen_parameter": 0.4, "slope_cm-1_per_GPa": 0.3, "kinetic_energy_and_motion": "Nb 42%, Co 37%, O 21%"}, {"frequency_cm-1": 155, "symmetry": "B1g", "allowed_in": "Raman", "gruneisen_parameter": 2.3, "slope_cm-1_per_GPa": 2.2, "kinetic_energy_and_motion": "Co 81%"}, {"frequency_cm-1": 162, "symmetry": "B1u", "allowed_in": "infrared", "gruneisen_parameter": 1.7, "slope_cm-1_per_GPa": 1.7, "kinetic_energy_and_motion": "Co 43%, Nb 40%, O 17%"}, {"frequency_cm-1": 168, "symmetry": "B3g", "allowed_in": "Raman", "gruneisen_parameter": 2.5, "slope_cm-1_per_GPa": 2.7, "kinetic_energy_and_motion": "Co 64%, Nb 25%"}, {"frequency_cm-1": 181, "symmetry": "B1g", "allowed_in": "Raman", "gruneisen_parameter": -0.39, "slope_cm-1_per_GPa": -0.4, "kinetic_energy_and_motion": "O 48%, Nb 31%, Co 21%"}, {"frequency_cm-1": 185, "symmetry": "B3u", "allowed_in": "infrared", "gruneisen_parameter": 3.7, "slope_cm-1_per_GPa": 4.3, "kinetic_energy_and_motion": "Co 46%, Nb 32%, O 21%"}, {"frequency_cm-1": 190, "symmetry": "B3g", "allowed_in": "Raman", "gruneisen_parameter": 0.27, "slope_cm-1_per_GPa": 0.3, "kinetic_energy_and_motion": "O 59%, Co 36%"}, {"frequency_cm-1": 191, "symmetry": "B1u", "allowed_in": "infrared", "gruneisen_parameter": -0.05, "slope_cm-1_per_GPa": -0.1, "kinetic_energy_and_motion": "O 51%, Co 28%, Nb 21%"}, {"frequency_cm-1": 193, "symmetry": "B2u", "allowed_in": "infrared", "gruneisen_parameter": 1.0, "slope_cm-1_per_GPa": 1.2, "kinetic_energy_and_motion": "O 54%, Co 25%, Nb 21%"}, {"frequency_cm-1": 194, "symmetry": "B2g", "allowed_in": "Raman", "gruneisen_parameter": 1.7, "slope_cm-1_per_GPa": 2.0, "kinetic_energy_and_motion": "Co 41%, Nb 41%, O 19%"}, {"frequency_cm-1": 196, "symmetry": "B3u", "allowed_in": "infrared", "gruneisen_parameter": 0.47, "slope_cm-1_per_GPa": 0.6, "kinetic_energy_and_motion": "Co 44%, O 43%"}, {"frequency_cm-1": 199, "symmetry": "Au", "allowed_in": "neither Raman nor infrared", "gruneisen_parameter": 0.84, "slope_cm-1_per_GPa": 1.0, "kinetic_energy_and_motion": "Nb 70%, O 20%"}, {"frequency_cm-1": 203, "symmetry": "B1g", "allowed_in": "Raman", "gruneisen_parameter": 1.02, "slope_cm-1_per_GPa": 1.3, "kinetic_energy_and_motion": "Nb 57%, Co 29%"}, {"frequency_cm-1": 209, "symmetry": "Ag", "allowed_in": "Raman", "gruneisen_parameter": 1.74, "slope_cm-1_per_GPa": 2.3, "kinetic_energy_and_motion": "O 43%, Nb 35%, Co 22%"}, {"frequency_cm-1": 210, "symmetry": "Au", "allowed_in": "neither Raman nor infrared", "gruneisen_parameter": 1.06, "slope_cm-1_per_GPa": 1.4, "kinetic_energy_and_motion": "Nb 57%, Co 23%, O 20%"}, {"frequency_cm-1": 213, "symmetry": "B3g", "allowed_in": "Raman", "gruneisen_parameter": 0.56, "slope_cm-1_per_GPa": 0.7, "kinetic_energy_and_motion": "O 48%, Co 27%, Nb 26%"}, {"frequency_cm-1": 220, "symmetry": "Ag", "allowed_in": "Raman", "gruneisen_parameter": -0.27, "slope_cm-1_per_GPa": -0.4, "kinetic_energy_and_motion": "O 70%, Nb 30%"}, {"frequency_cm-1": 222, "symmetry": "B1u", "allowed_in": "infrared", "gruneisen_parameter": 0.03, "slope_cm-1_per_GPa": 0.0, "kinetic_energy_and_motion": "O 75%, Nb 25%"}, {"frequency_cm-1": 229, "symmetry": "B3u", "allowed_in": "infrared", "gruneisen_parameter": -1.44, "slope_cm-1_per_GPa": -2.0, "kinetic_energy_and_motion": "O 69%, Nb 31%"}, {"frequency_cm-1": 235, "symmetry": "B2u", "allowed_in": "infrared", "gruneisen_parameter": 1.18, "slope_cm-1_per_GPa": 1.7, "kinetic_energy_and_motion": "O 50%, Co 31%, Nb 19%"}, {"frequency_cm-1": 237, "symmetry": "B1u", "allowed_in": "infrared", "gruneisen_parameter": 1.8, "slope_cm-1_per_GPa": 2.6, "kinetic_energy_and_motion": "O 48%, Nb 36%, Co 16%"}, {"frequency_cm-1": 237, "symmetry": "Au", "allowed_in": "neither Raman nor infrared", "gruneisen_parameter": 1.39, "slope_cm-1_per_GPa": 2.0, "kinetic_energy_and_motion": "Nb 67%, Co 27%"}, {"frequency_cm-1": 239, "symmetry": "B1g", "allowed_in": "Raman", "gruneisen_parameter": -0.55, "slope_cm-1_per_GPa": -0.8, "kinetic_energy_and_motion": "Nb 62%, O 30%"}, {"frequency_cm-1": 240, "symmetry": "B3u", "allowed_in": "infrared", "gruneisen_parameter": 1.02, "slope_cm-1_per_GPa": 1.5, "kinetic_energy_and_motion": "Nb 61%, O 32%"}, {"frequency_cm-1": 244, "symmetry": "Ag", "allowed_in": "Raman", "gruneisen_parameter": 2.18, "slope_cm-1_per_GPa": 3.3, "kinetic_energy_and_motion": "O 48%, Nb 28%, Co 24%"}, {"frequency_cm-1": 249, "symmetry": "B2u", "allowed_in": "infrared", "gruneisen_parameter": 2.54, "slope_cm-1_per_GPa": 3.9, "kinetic_energy_and_motion": "O 49%, Nb 47%"}, {"frequency_cm-1": 251, "symmetry": "B2g", "allowed_in": "Raman", "gruneisen_parameter": 1.52, "slope_cm-1_per_GPa": 2.4, "kinetic_energy_and_motion": "Nb 57%, O 25%, Co 18%"}, {"frequency_cm-1": 261, "symmetry": "B3u", "allowed_in": "infrared", "gruneisen_parameter": 0.91, "slope_cm-1_per_GPa": 1.5, "kinetic_energy_and_motion": "O 59%, Nb 21%, Co 20%"}, {"frequency_cm-1": 265, "symmetry": "B2g", "allowed_in": "Raman", "gruneisen_parameter": 0.85, "slope_cm-1_per_GPa": 1.4, "kinetic_energy_and_motion": "O 76%, Nb 22%"}, {"frequency_cm-1": 266, "symmetry": "B3g", "allowed_in": "Raman", "gruneisen_parameter": -0.08, "slope_cm-1_per_GPa": -0.1, "kinetic_energy_and_motion": "O 99%"}, {"frequency_cm-1": 271, "symmetry": "B1g", "allowed_in": "Raman", "gruneisen_parameter": 1.2, "slope_cm-1_per_GPa": 2.0, "kinetic_energy_and_motion": "O 47%, Co 36%, Nb 17%"}, {"frequency_cm-1": 275, "symmetry": "Au", "allowed_in": "neither Raman nor infrared", "gruneisen_parameter": -0.35, "slope_cm-1_per_GPa": -0.6, "kinetic_energy_and_motion": "O 82%, Nb 15%"}, {"frequency_cm-1": 277, "symmetry": "B2u", "allowed_in": "infrared", "gruneisen_parameter": 0.23, "slope_cm-1_per_GPa": 0.4, "kinetic_energy_and_motion": "O 94%"}, {"frequency_cm-1": 283, "symmetry": "B1u", "allowed_in": "infrared", "gruneisen_parameter": 0.51, "slope_cm-1_per_GPa": 0.9, "kinetic_energy_and_motion": "O 78%"}, {"frequency_cm-1": 288, "symmetry": "B3g", "allowed_in": "Raman", "gruneisen_parameter": 2.45, "slope_cm-1_per_GPa": 4.4, "kinetic_energy_and_motion": "Co 39%, O 34%, Nb 27%"}, {"frequency_cm-1": 289, "symmetry": "Ag", "allowed_in": "Raman", "gruneisen_parameter": 0.94, "slope_cm-1_per_GPa": 1.7, "kinetic_energy_and_motion": "O 71%, Nb 28%"}, {"frequency_cm-1": 290, "symmetry": "B2g", "allowed_in": "Raman", "gruneisen_parameter": -0.34, "slope_cm-1_per_GPa": -0.6, "kinetic_energy_and_motion": "O 95%"}, {"frequency_cm-1": 299, "symmetry": "Au", "allowed_in": "neither Raman nor infrared", "gruneisen_parameter": 0.59, "slope_cm-1_per_GPa": 1.1, "kinetic_energy_and_motion": "O 95%"}, {"frequency_cm-1": 303, "symmetry": "Ag", "allowed_in": "Raman", "gruneisen_parameter": 0.72, "slope_cm-1_per_GPa": 1.4, "kinetic_energy_and_motion": "O 81%, Nb 16%"}, {"frequency_cm-1": 305, "symmetry": "B1g", "allowed_in": "Raman", "gruneisen_parameter": 0.59, "slope_cm-1_per_GPa": 1.1, "kinetic_energy_and_motion": "O 98%"}, {"frequency_cm-1": 314, "symmetry": "B1u", "allowed_in": "infrared", "gruneisen_parameter": 0.11, "slope_cm-1_per_GPa": 0.2, "kinetic_energy_and_motion": "O 88%"}, {"frequency_cm-1": 315, "symmetry": "B2g", "allowed_in": "Raman", "gruneisen_parameter": 1.53, "slope_cm-1_per_GPa": 3.0, "kinetic_energy_and_motion": "O 89%"}, {"frequency_cm-1": 330, "symmetry": "B1g", "allowed_in": "Raman", "gruneisen_parameter": 1.14, "slope_cm-1_per_GPa": 2.3, "kinetic_energy_and_motion": "O 72%"}, {"frequency_cm-1": 330, "symmetry": "B1u", "allowed_in": "infrared", "gruneisen_parameter": 1.38, "slope_cm-1_per_GPa": 2.8, "kinetic_energy_and_motion": "O 45%, Co 29%, Nb 26%"}, {"frequency_cm-1": 333, "symmetry": "B3u", "allowed_in": "infrared", "gruneisen_parameter": 1.59, "slope_cm-1_per_GPa": 3.3, "kinetic_energy_and_motion": "O 76%, Co 19%"}, {"frequency_cm-1": 336, "symmetry": "Au", "allowed_in": "neither Raman nor infrared", "gruneisen_parameter": 0.44, "slope_cm-1_per_GPa": 0.9, "kinetic_energy_and_motion": "O 90%"}, {"frequency_cm-1": 341, "symmetry": "Ag", "allowed_in": "Raman", "gruneisen_parameter": 0.64, "slope_cm-1_per_GPa": 1.4, "kinetic_energy_and_motion": "O 96%"}, {"frequency_cm-1": 344, "symmetry": "B2u", "allowed_in": "infrared", "gruneisen_parameter": 0.45, "slope_cm-1_per_GPa": 1.0, "kinetic_energy_and_motion": "O 70%, Nb 30%"}, {"frequency_cm-1": 345, "symmetry": "B3g", "allowed_in": "Raman", "gruneisen_parameter": 0.74, "slope_cm-1_per_GPa": 1.6, "kinetic_energy_and_motion": "O 73%, Nb 25%"}, {"frequency_cm-1": 366, "symmetry": "B3g", "allowed_in": "Raman", "gruneisen_parameter": 1.72, "slope_cm-1_per_GPa": 3.9, "kinetic_energy_and_motion": "O 94%"}, {"frequency_cm-1": 381, "symmetry": "B3u", "allowed_in": "infrared", "gruneisen_parameter": 0.14, "slope_cm-1_per_GPa": 0.3, "kinetic_energy_and_motion": "O 97%"}, {"frequency_cm-1": 391, "symmetry": "B1g", "allowed_in": "Raman", "gruneisen_parameter": 1.4, "slope_cm-1_per_GPa": 3.4, "kinetic_energy_and_motion": "O 92%"}, {"frequency_cm-1": 392, "symmetry": "B2g", "allowed_in": "Raman", "gruneisen_parameter": 0.34, "slope_cm-1_per_GPa": 0.8, "kinetic_energy_and_motion": "O 99%"}, {"frequency_cm-1": 401, "symmetry": "Ag", "allowed_in": "Raman", "gruneisen_parameter": 1.06, "slope_cm-1_per_GPa": 2.6, "kinetic_energy_and_motion": "O 83%, Nb 17%"}, {"frequency_cm-1": 405, "symmetry": "Au", "allowed_in": "neither Raman nor infrared", "gruneisen_parameter": 1.72, "slope_cm-1_per_GPa": 4.3, "kinetic_energy_and_motion": "O 95%"}, {"frequency_cm-1": 405, "symmetry": "B1u", "allowed_in": "infrared", "gruneisen_parameter": 1.08, "slope_cm-1_per_GPa": 2.7, "kinetic_energy_and_motion": "O 84%"}, {"frequency_cm-1": 409, "symmetry": "B2u", "allowed_in": "infrared", "gruneisen_parameter": 1.16, "slope_cm-1_per_GPa": 2.9, "kinetic_energy_and_motion": "O 98%"}, {"frequency_cm-1": 417, "symmetry": "B3g", "allowed_in": "Raman", "gruneisen_parameter": 1.43, "slope_cm-1_per_GPa": 3.7, "kinetic_energy_and_motion": "O 77%, Nb 22%; stretches Nb–O"}, {"frequency_cm-1": 435, "symmetry": "B1g", "allowed_in": "Raman", "gruneisen_parameter": 1.29, "slope_cm-1_per_GPa": 3.5, "kinetic_energy_and_motion": "O 100%"}, {"frequency_cm-1": 439, "symmetry": "B2u", "allowed_in": "infrared", "gruneisen_parameter": 1.34, "slope_cm-1_per_GPa": 3.6, "kinetic_energy_and_motion": "O 78%, Nb 22%; stretches Nb–O"}, {"frequency_cm-1": 440, "symmetry": "Au", "allowed_in": "neither Raman nor infrared", "gruneisen_parameter": 1.23, "slope_cm-1_per_GPa": 3.4, "kinetic_energy_and_motion": "O 99%"}, {"frequency_cm-1": 448, "symmetry": "B2u", "allowed_in": "infrared", "gruneisen_parameter": 1.01, "slope_cm-1_per_GPa": 2.8, "kinetic_energy_and_motion": "O 97%"}, {"frequency_cm-1": 449, "symmetry": "B3g", "allowed_in": "Raman", "gruneisen_parameter": 0.81, "slope_cm-1_per_GPa": 2.2, "kinetic_energy_and_motion": "O 92%"}, {"frequency_cm-1": 451, "symmetry": "B3u", "allowed_in": "infrared", "gruneisen_parameter": 1.71, "slope_cm-1_per_GPa": 4.8, "kinetic_energy_and_motion": "O 93%; stretches Nb–O"}, {"frequency_cm-1": 456, "symmetry": "B2g", "allowed_in": "Raman", "gruneisen_parameter": 1.41, "slope_cm-1_per_GPa": 4.0, "kinetic_energy_and_motion": "O 92%; stretches Nb–O"}, {"frequency_cm-1": 474, "symmetry": "Ag", "allowed_in": "Raman", "gruneisen_parameter": 1.74, "slope_cm-1_per_GPa": 5.1, "kinetic_energy_and_motion": "O 98%; stretches Nb–O"}, {"frequency_cm-1": 478, "symmetry": "B3u", "allowed_in": "infrared", "gruneisen_parameter": 1.22, "slope_cm-1_per_GPa": 3.6, "kinetic_energy_and_motion": "O 93%; stretches Nb–O"}, {"frequency_cm-1": 479, "symmetry": "B1u", "allowed_in": "infrared", "gruneisen_parameter": 1.83, "slope_cm-1_per_GPa": 5.4, "kinetic_energy_and_motion": "O 96%; stretches Nb–O"}, {"frequency_cm-1": 483, "symmetry": "B1g", "allowed_in": "Raman", "gruneisen_parameter": 1.83, "slope_cm-1_per_GPa": 5.5, "kinetic_energy_and_motion": "O 92%; stretches Nb–O"}, {"frequency_cm-1": 485, "symmetry": "B2g", "allowed_in": "Raman", "gruneisen_parameter": 1.23, "slope_cm-1_per_GPa": 3.7, "kinetic_energy_and_motion": "O 97%; stretches Nb–O"}, {"frequency_cm-1": 514, "symmetry": "B1u", "allowed_in": "infrared", "gruneisen_parameter": 1.06, "slope_cm-1_per_GPa": 3.4, "kinetic_energy_and_motion": "O 96%; stretches Nb–O"}, {"frequency_cm-1": 518, "symmetry": "Ag", "allowed_in": "Raman", "gruneisen_parameter": 1.14, "slope_cm-1_per_GPa": 3.7, "kinetic_energy_and_motion": "O 96%; stretches Nb–O"}, {"frequency_cm-1": 528, "symmetry": "Au", "allowed_in": "neither Raman nor infrared", "gruneisen_parameter": 1.54, "slope_cm-1_per_GPa": 5.0, "kinetic_energy_and_motion": "O 94%; stretches Nb–O"}, {"frequency_cm-1": 558, "symmetry": "B1g", "allowed_in": "Raman", "gruneisen_parameter": 1.37, "slope_cm-1_per_GPa": 4.7, "kinetic_energy_and_motion": "O 94%; stretches Nb–O"}, {"frequency_cm-1": 561, "symmetry": "B3u", "allowed_in": "infrared", "gruneisen_parameter": 0.64, "slope_cm-1_per_GPa": 2.2, "kinetic_energy_and_motion": "O 85%; stretches Nb–O"}, {"frequency_cm-1": 562, "symmetry": "Au", "allowed_in": "neither Raman nor infrared", "gruneisen_parameter": 1.38, "slope_cm-1_per_GPa": 4.8, "kinetic_energy_and_motion": "O 94%; stretches Nb–O"}, {"frequency_cm-1": 587, "symmetry": "B3g", "allowed_in": "Raman", "gruneisen_parameter": 1.31, "slope_cm-1_per_GPa": 4.8, "kinetic_energy_and_motion": "O 97%; stretches Nb–O"}, {"frequency_cm-1": 605, "symmetry": "B1u", "allowed_in": "infrared", "gruneisen_parameter": 0.86, "slope_cm-1_per_GPa": 3.2, "kinetic_energy_and_motion": "O 87%; stretches Nb–O"}, {"frequency_cm-1": 611, "symmetry": "B2u", "allowed_in": "infrared", "gruneisen_parameter": 1.34, "slope_cm-1_per_GPa": 5.1, "kinetic_energy_and_motion": "O 96%; stretches Nb–O"}, {"frequency_cm-1": 621, "symmetry": "B2g", "allowed_in": "Raman", "gruneisen_parameter": 0.85, "slope_cm-1_per_GPa": 3.3, "kinetic_energy_and_motion": "O 87%; stretches Nb–O"}, {"frequency_cm-1": 636, "symmetry": "Ag", "allowed_in": "Raman", "gruneisen_parameter": 0.88, "slope_cm-1_per_GPa": 3.5, "kinetic_energy_and_motion": "O 86%; stretches Nb–O"}, {"frequency_cm-1": 655, "symmetry": "Au", "allowed_in": "neither Raman nor infrared", "gruneisen_parameter": 0.94, "slope_cm-1_per_GPa": 3.8, "kinetic_energy_and_motion": "O 87%; stretches Nb–O"}, {"frequency_cm-1": 664, "symmetry": "B3u", "allowed_in": "infrared", "gruneisen_parameter": 0.99, "slope_cm-1_per_GPa": 4.1, "kinetic_energy_and_motion": "O 84%, Nb 15%; stretches Nb–O"}, {"frequency_cm-1": 670, "symmetry": "B1g", "allowed_in": "Raman", "gruneisen_parameter": 0.83, "slope_cm-1_per_GPa": 3.4, "kinetic_energy_and_motion": "O 89%; stretches Nb–O"}, {"frequency_cm-1": 687, "symmetry": "B2u", "allowed_in": "infrared", "gruneisen_parameter": 0.84, "slope_cm-1_per_GPa": 3.6, "kinetic_energy_and_motion": "O 83%, Nb 17%; stretches Nb–O"}, {"frequency_cm-1": 702, "symmetry": "B3g", "allowed_in": "Raman", "gruneisen_parameter": 0.76, "slope_cm-1_per_GPa": 3.3, "kinetic_energy_and_motion": "O 86%; stretches Nb–O"}, {"frequency_cm-1": 792, "symmetry": "Au", "allowed_in": "neither Raman nor infrared", "gruneisen_parameter": 0.68, "slope_cm-1_per_GPa": 3.4, "kinetic_energy_and_motion": "O 96%; stretches Nb–O"}, {"frequency_cm-1": 802, "symmetry": "B2u", "allowed_in": "infrared", "gruneisen_parameter": 0.64, "slope_cm-1_per_GPa": 3.2, "kinetic_energy_and_motion": "O 97%; stretches Nb–O"}, {"frequency_cm-1": 812, "symmetry": "B1g", "allowed_in": "Raman", "gruneisen_parameter": 0.78, "slope_cm-1_per_GPa": 4.0, "kinetic_energy_and_motion": "O 95%; stretches Nb–O"}, {"frequency_cm-1": 818, "symmetry": "B2g", "allowed_in": "Raman", "gruneisen_parameter": 0.71, "slope_cm-1_per_GPa": 3.6, "kinetic_energy_and_motion": "O 91%; stretches Nb–O"}, {"frequency_cm-1": 821, "symmetry": "B3g", "allowed_in": "Raman", "gruneisen_parameter": 0.75, "slope_cm-1_per_GPa": 3.8, "kinetic_energy_and_motion": "O 96%; stretches Nb–O"}, {"frequency_cm-1": 823, "symmetry": "B3u", "allowed_in": "infrared", "gruneisen_parameter": 0.65, "slope_cm-1_per_GPa": 3.3, "kinetic_energy_and_motion": "O 95%; stretches Nb–O"}, {"frequency_cm-1": 844, "symmetry": "B1u", "allowed_in": "infrared", "gruneisen_parameter": 0.56, "slope_cm-1_per_GPa": 3.0, "kinetic_energy_and_motion": "O 86%; stretches Nb–O"}, {"frequency_cm-1": 872, "symmetry": "Ag", "allowed_in": "Raman", "gruneisen_parameter": 0.62, "slope_cm-1_per_GPa": 3.3, "kinetic_energy_and_motion": "O 88%; stretches Nb–O"}, {"frequency_cm-1": 875, "symmetry": "B2g", "allowed_in": "Raman", "gruneisen_parameter": 0.61, "slope_cm-1_per_GPa": 3.3, "kinetic_energy_and_motion": "O 87%; stretches Nb–O"}], "bulk_modulus_GPa": 161, "percent_change_of_axes_for_1_percent_of_volume": {"a": 0.32, "b": 0.41, "c": 0.27}}, "structure": {"cell": {"a": 14.157, "b": 5.744, "c": 5.046}, "sites": [["Co", "4c", 0, 0.1588, 0.25], ["Nb", "8d", 0.1598, 0.3188, 0.7482], ["O", "8d", 0.0789, 0.1188, 0.907], ["O", "8d", 0.0958, 0.3947, 0.425], ["O", "8d", 0.2445, 0.3753, 0.0773]], "relaxed_in": "r²SCAN+U (U = 2.3 eV on Co)", "starting_structure": "a measured one from the Crystallography Open Database"}, "ground_state": {"method": "r²SCAN+U", "program": "dft", "energy_above_hull_meV_per_atom": 0, "magnetic_order": "ferromagnetic", "kind_of_order_is_decided_in_this_method": false}, "notes_on_the_results": {"notes": ["A separate calculation of its harmonic spectrum, by frozen waves, found no imaginary mode at its own wavevectors.", "The remaining notes are on the crystal's structure and ground state.", "The magnetic order is undecided, since the lowest states are too close to rank with confidence.", "The gap depends on the order: in r²SCAN+U and on the same k-points, another state, with opposed spins and no net moment, has a gap that is 0.14 eV wider."]}, "run_times": {"this_property": ["r²SCAN+U relaxation in a fixed cell, 6 runs (36 atoms, 100 k-points, spin-polarised): from 50 s (2 steps) to 2.3 min (6 steps) on 16 vCPUs (AMD EPYC), summing to 8.8 min.", "r²SCAN+U finite-difference Γ-point phonons with their ground state, 3 runs (36 atoms, 40 k-points, spin-polarised): 25 to 33 min each on 16 vCPUs (Intel Xeon), summing to 88 min.", "Together these used 26 vCPU-hours."]}}